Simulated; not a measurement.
{"formula": "Au12In3Al", "space_group": "P4/mmm", "property": "orbital make-up of the electronic states", "method": {"name": "r²SCAN, with Löwdin's projections of the states", "program": "our DFT code", "known_error": "In our tests on 61 crystals, our DFT code and VASP agreed within 0.05 eV on a centre and 1 point on a share nine times in ten, but another choice of orbitals often changes a share by 10 to 60% of itself, and typically moves a centre by 0.1 eV, or by 0.3 for an early metal's d and 0.7 for a metal's p."}, "notes": ["Our DFT code projects the states on free atoms' orbitals, made orthogonal by Löwdin's method, and our own script averages over energy, so counts and shares are approximate.", "A shell's centre is the mean energy of the middle 80% of its filled states, over all its element's atoms, and its marks are the means around their 10% and 90% points. Its count includes its share of the bonds, so a formally empty shell has one too.", "Energies are from the Fermi level, and states are counted down to −12 eV, or −17 for In 5s, In 5p and Al 3p. A shell may have gaps between its marks, so its centre is a mean and needn't be a level. Weight in a distant band can pull a mark far out, and the centre too.", "Densities of states are of both spins, and are converged to about 5%, except beside narrow peaks and in dips. Those at the Fermi level are averaged over about 0.1 eV, so beside a steep edge they take in its tail.", "The rest of the states lies in shells that aren't named, such as most elements' outer s, or in no orbital, as between the atoms. Most metals' empty p shells aren't projected on, so their neighbours' counts and shares take in part of that weight.", "These states are calculated without spin–orbit coupling, which would split Au 5d and In 5p."], "structure": {"cell": {"a": 4.165, "c": 16.607}, "sites": [["Au", "1a", 0, 0, 0], ["Au", "1b", 0, 0, 0.5], ["Au", "2g", 0, 0, 0.2556], ["Au", "4i", 0, 0.5, 0.1275], ["Au", "4i", 0, 0.5, 0.3837], ["In", "1c", 0.5, 0.5, 0], ["In", "2h", 0.5, 0.5, 0.2544], ["Al", "1d", 0.5, 0.5, 0.5]], "relaxed_in": "r²SCAN", "starting_structure": "a calculated one from the Alexandria database"}, "values": {"filled_shells": {"Au 5d": {"electrons_per_atom": 9.7, "centre_eV": -4.82, "lower_mark_eV": -6.6, "upper_mark_eV": -3.0}, "In 5s": {"electrons_per_atom": 1.3, "centre_eV": -6.24, "lower_mark_eV": -9.3, "upper_mark_eV": -1.4}, "In 5p": {"electrons_per_atom": 2.4, "centre_eV": -4.28, "lower_mark_eV": -7.8, "upper_mark_eV": -0.5}, "Al 3p": {"electrons_per_atom": 2.4, "centre_eV": -4.49, "lower_mark_eV": -8.0, "upper_mark_eV": -0.5}}, "states_at_the_fermi_level_per_eV_per_atom": 0.31, "mean_states_per_eV_per_atom_in_ranges_from_the_fermi_level": {"−1.5 to 0 eV": 0.33, "−0.3 to 0 eV": 0.31, "0 to 0.3 eV": 0.31, "0 to 1.5 eV": 0.31}, "shares_at_the_fermi_level_percent": {"In 5p": 26, "Au 5d": 23, "Al 3p": 9, "In 5s": 8, "the rest": 33}, "states_at_the_fermi_level_per_eV_per_atom_of_its_element": {"Au 5d": 0.097, "In 5s": 0.13, "In 5p": 0.44, "Al 3p": 0.45}}, "ground_state": {"method": "r²SCAN", "program": "our DFT code", "energy_above_hull_meV_per_atom": 44, "magnetic_order": "none"}, "notes_on_the_results": {"notes": ["Within 1.5 eV of the Fermi level the density of states, per eV and atom and averaged over about 0.1 eV, is highest (0.43) at −1.15 eV. Within 1.5 eV of the Fermi level it is lowest (0.13) at the lower end of that range."]}, "run_times": {"this_property": ["Our DFT code, r²SCAN single point with density of states (16 atoms, 243 k-points, 1,024-point k-mesh for the density of states): 52 s on 16 vCPUs (Intel Xeon)."]}}